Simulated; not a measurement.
{"formula": "La8YIn2", "space_group": "Immm", "property": "Bader charges", "method": {"name": "r²SCAN, with Bader's analysis of the density", "program": "our DFT code", "known_error": "In our tests on over 100 crystals, our DFT code's and VASP's mean charges of an element differed by 0.01 e in the median, and by about 0.3 e at most, in perchlorates, where our DFT code's match a calculation with all the electrons."}, "notes": ["Sites are numbered by element in the order of the structure's list, and are given only where an element's atoms differ by 0.05 e or more.", "A Bader charge is not an oxidation state: in a salt it's usually smaller, and in an alloy it also counts how the atoms share the space.", "Our own script averages the atoms' charges, and gives any maximum of the density on a bond between two like atoms of a non-metal or metalloid to those atoms.", "Electrons between the atoms, as in an electride, count as an atom's unless the density has a maximum there."], "caution": "The crystal's structure or ground state is in some doubt; see the notes after the results.", "values": {"mean_charges_e": {"La": 0.44, "Y": 0.02, "In": -1.78}, "charges_of_unlike_sites_e": {"La1": 0.34, "La2": 0.3, "La3": 0.56}, "mean_basin_volumes_Å3": {"La": 34.0, "Y": 33.8, "In": 40.7}}, "structure": {"cell": {"a": 5.314, "b": 9.106, "c": 16.004}, "sites": [["La", "4g", 0, 0.3309, 0], ["La", "4i", 0, 0, 0.1493], ["La", "8l", 0, 0.216, 0.3423], ["Y", "2b", 0, 0.5, 0.5], ["In", "4j", 0.5, 0, 0.3029]], "relaxed_in": "r²SCAN", "starting_structure": "a calculated one from the Alexandria database"}, "ground_state": {"method": "r²SCAN", "program": "our DFT code", "energy_above_hull_meV_per_atom": 86, "magnetic_order": "antiferromagnetic", "kind_of_order_is_decided_in_this_method": false}, "notes_on_the_results": {"notes": ["The remaining notes are on the crystal's structure and ground state.", "Started from a learned potential's guess instead, DFT relaxes the crystal into another form, with space group Immm and 34.04 Å³ per atom, which is 17 meV per atom lower, and which the energy above the hull doesn't count.", "The magnetic order is undecided, since the lowest states are too close to rank with confidence. DFT often gives a metal weak moments that the real one lacks, so this one's may not be real."]}, "run_times": {"this_property": ["Our DFT code, r²SCAN single point with Bader charges (22 atoms, 120 k-points, spin-polarised): 95 s on 16 vCPUs (AMD EPYC)."]}}